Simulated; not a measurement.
{"series": "Selective deposition: a molecule's loss from a layer of AcOH [acetic acid] on Cu₂O(100) with 5.6 bridging OH per nm² (a model of copper's native oxide), by each co-reactant", "what_changes": "the co-reactant", "about": "These values are gathered from the members' own records, and the series may have further members that aren't given here. A pair of members is compared in the methods that have both. The methods disagree on it if two put it in opposite orders, each by more than any stated margin, and it's otherwise too close to tell if one is within that margin. Signs are counted likewise. A percentage is null where the mean size is within the margin. Agreement between methods doesn't show that they're right.", "quantities": [{"quantity": "the energy of the fastest reaction's top, from the reactants, in eV", "methods_and_checks": ["Each member is the first loss from one small, full layer, of a molecule from its better-held half (or of the nearest pairs, for a disulfide). A molecule's going back as it came is left out of the losses by heat. Which sorts were searched depends on what lies near those molecules, such as a proton of the face's, so a difference between members may be their packings' doing. A lower path, or another reaction altogether, may exist. Plane-wave PAW DFT on slabs in the DFT code. Learned potentials proposed the structures, r²SCAN+rVV10 converged them, and any other method is a single point on those. Energies have no zero-point terms. The fastest of the searched reactions is taken for each member, by transition-state theory at 250 °C and 10 Pa, so its sort can change along the series. No rate can exceed the gas's collisions with a site. A star marks what is bound to the surface, and an amorphous face is one small patch, whose sites may not be typical. A product can fall back until its by-product leaves, or until a further step uses it up, which is assumed to take a second. An H atom that splits off an arriving molecule on a metal is assumed not to return. This method's transition states missed our check against measurements: r²SCAN+rVV10 put 18 of 19, mostly of small molecules on silicon and metals, lower against the gas than experiments do, and was off by 0.38 eV on average (76% of their mean size, or 3.7 decades in a rate at 250 °C), and rev-vdW-DF2 by 0.30 eV (59%). A second check judged r²SCAN+rVV10's mean errors by pass marks that we fixed beforehand. Its measurements are mostly of small molecules, and its desorptions mostly of weakly bound ones, near 200 K. The 55 free-energy barriers to desorption from metals were 22% off, mostly too high, which passes, but is no better than guessing one value for all (rev-vdW-DF2 was 30% off, mostly too low, and misses). Without Au and Ag r²SCAN+rVV10's error is 32%, which would miss. The 31 on bare oxides and graphite were 18% off, which passes (rev-vdW-DF2 was 29% off, and misses). The 20 prefactors of desorption were 1.5 decades off, mostly too high, which only just passes, but is no better than guessing one value for all. The 16 free-energy barriers to a first reaction on metals were 26% off, mostly too low, which misses (rev-vdW-DF2 was 26% off, mostly too low, and misses). The 14 free-energy barriers to a layer's decomposition on metals were 51% off, mostly too high, which misses, and is no better than guessing one value for all (rev-vdW-DF2 was 50% off, and misses). The worst was four times too high, in a perfect layer that left its fragments no free site, and 3 more layers gave no value. The 10 chances that a precursor reacts at a collision were 4.2 decades off, too high in 8, which misses, and is no better than guessing one value for all (rev-vdW-DF2 was 4.0 decades off, too high in 8, and misses). About half of those references are our estimates from the dose that saturates a face, whereas the calculation is for its best site. The 12 chances that H₂ or CH₄ reacts at a collision with a metal were 1.6 decades off, too high in 12, which passes (rev-vdW-DF2 was 1.0 decades off, too high in 10, and passes). The 43 full layers' densities were 27% off, which misses. On metals the outcome was right for 42 of 43 molecules that react on heating, and 18 of 27 that leave whole, which misses. Another 5 of its slowest cases hadn't ended. No rate was checked for a precursor of Mo, Ru or Hf, on a native oxide, or for any precursor on a layer. These are calculated steps on ideal slabs, and no forecast of whether or where a film grows, even where the methods agree. A rule that we built on such steps called 22 of 50 published cases of selective deposition rightly (44%), where always saying “no selectivity” gets 25."], "members": [{"member": "H₂ [hydrogen]", "note": "C₂H₃O₂* + H₂ → AcOH + H*. Another proposed path, which might be lower, came to nothing in DFT.", "r²SCAN+rVV10": 0.69, "rev-vdW-DF2": 0.82, "optB88-vdW": 0.86, "HSE06-D3(BJ)": 0.74}, {"member": "H₂O [water]", "note": "C₂H₃O₂* + H₂O → AcOH + OH*. ", "r²SCAN+rVV10": 0.33, "rev-vdW-DF2": 0.5, "optB88-vdW": 0.47, "HSE06-D3(BJ)": 0.44}], "agreement": {"margin": 0.03, "all methods": {"on_each_member's_sign": {"agree": 2, "disagree": 0}, "on_each_pair's_order": {"agree": 1, "disagree": 0}}, "rev-vdW-DF2 against r²SCAN+rVV10": {"on_each_member's_sign": {"agree": 2, "disagree": 0}, "on_each_pair's_order": {"agree": 1, "disagree": 0}, "mean_difference": 0.15, "mean_absolute_difference_as_percent_of_the_mean_size": 29.4, "mean_absolute_difference_in_changes_between_members_as_percent_of_their_mean_size": 11.1}, "optB88-vdW against r²SCAN+rVV10": {"on_each_member's_sign": {"agree": 2, "disagree": 0}, "on_each_pair's_order": {"agree": 1, "disagree": 0}, "mean_difference": 0.155, "mean_absolute_difference_as_percent_of_the_mean_size": 30.4, "mean_absolute_difference_in_changes_between_members_as_percent_of_their_mean_size": 8.3}, "HSE06-D3(BJ) against r²SCAN+rVV10": {"on_each_member's_sign": {"agree": 2, "disagree": 0}, "on_each_pair's_order": {"agree": 1, "disagree": 0}, "mean_difference": 0.08, "mean_absolute_difference_as_percent_of_the_mean_size": 15.7, "mean_absolute_difference_in_changes_between_members_as_percent_of_their_mean_size": 16.7}}}, {"quantity": "the fastest reaction's barrier from the bound molecule, in eV", "methods_and_checks": ["Each member is the first loss from one small, full layer, of a molecule from its better-held half (or of the nearest pairs, for a disulfide). A molecule's going back as it came is left out of the losses by heat. Which sorts were searched depends on what lies near those molecules, such as a proton of the face's, so a difference between members may be their packings' doing. A lower path, or another reaction altogether, may exist. Plane-wave PAW DFT on slabs in the DFT code. Learned potentials proposed the structures, r²SCAN+rVV10 converged them, and any other method is a single point on those. Energies have no zero-point terms. The fastest of the searched reactions is taken for each member, by transition-state theory at 250 °C and 10 Pa, so its sort can change along the series. No rate can exceed the gas's collisions with a site. A star marks what is bound to the surface, and an amorphous face is one small patch, whose sites may not be typical. A product can fall back until its by-product leaves, or until a further step uses it up, which is assumed to take a second. An H atom that splits off an arriving molecule on a metal is assumed not to return. This method's transition states missed our check against measurements: r²SCAN+rVV10 put 18 of 19, mostly of small molecules on silicon and metals, lower against the gas than experiments do, and was off by 0.38 eV on average (76% of their mean size, or 3.7 decades in a rate at 250 °C), and rev-vdW-DF2 by 0.30 eV (59%). A second check judged r²SCAN+rVV10's mean errors by pass marks that we fixed beforehand. Its measurements are mostly of small molecules, and its desorptions mostly of weakly bound ones, near 200 K. The 55 free-energy barriers to desorption from metals were 22% off, mostly too high, which passes, but is no better than guessing one value for all (rev-vdW-DF2 was 30% off, mostly too low, and misses). Without Au and Ag r²SCAN+rVV10's error is 32%, which would miss. The 31 on bare oxides and graphite were 18% off, which passes (rev-vdW-DF2 was 29% off, and misses). The 20 prefactors of desorption were 1.5 decades off, mostly too high, which only just passes, but is no better than guessing one value for all. The 16 free-energy barriers to a first reaction on metals were 26% off, mostly too low, which misses (rev-vdW-DF2 was 26% off, mostly too low, and misses). The 14 free-energy barriers to a layer's decomposition on metals were 51% off, mostly too high, which misses, and is no better than guessing one value for all (rev-vdW-DF2 was 50% off, and misses). The worst was four times too high, in a perfect layer that left its fragments no free site, and 3 more layers gave no value. The 10 chances that a precursor reacts at a collision were 4.2 decades off, too high in 8, which misses, and is no better than guessing one value for all (rev-vdW-DF2 was 4.0 decades off, too high in 8, and misses). About half of those references are our estimates from the dose that saturates a face, whereas the calculation is for its best site. The 12 chances that H₂ or CH₄ reacts at a collision with a metal were 1.6 decades off, too high in 12, which passes (rev-vdW-DF2 was 1.0 decades off, too high in 10, and passes). The 43 full layers' densities were 27% off, which misses. On metals the outcome was right for 42 of 43 molecules that react on heating, and 18 of 27 that leave whole, which misses. Another 5 of its slowest cases hadn't ended. No rate was checked for a precursor of Mo, Ru or Hf, on a native oxide, or for any precursor on a layer. These are calculated steps on ideal slabs, and no forecast of whether or where a film grows, even where the methods agree. A rule that we built on such steps called 22 of 50 published cases of selective deposition rightly (44%), where always saying “no selectivity” gets 25."], "members": [{"member": "H₂ [hydrogen]", "note": "C₂H₃O₂* + H₂ → AcOH + H*. Another proposed path, which might be lower, came to nothing in DFT.", "r²SCAN+rVV10": 0.74, "rev-vdW-DF2": 0.85, "optB88-vdW": 0.92, "HSE06-D3(BJ)": 0.78}, {"member": "H₂O [water]", "note": "C₂H₃O₂* + H₂O → AcOH + OH*. ", "r²SCAN+rVV10": 0.81, "rev-vdW-DF2": 0.83, "optB88-vdW": 0.85, "HSE06-D3(BJ)": 0.72}], "agreement": {"margin": 0.03, "all methods": {"on_each_member's_sign": {"agree": 2, "disagree": 0}, "on_each_pair's_order": {"agree": 0, "disagree": 1}}, "rev-vdW-DF2 against r²SCAN+rVV10": {"on_each_member's_sign": {"agree": 2, "disagree": 0}, "on_each_pair's_order": {"agree": 0, "disagree": 0, "too_close_to_tell": 1}, "mean_difference": 0.065, "mean_absolute_difference_as_percent_of_the_mean_size": 8.4, "mean_absolute_difference_in_changes_between_members_as_percent_of_their_mean_size": 128.6}, "optB88-vdW against r²SCAN+rVV10": {"on_each_member's_sign": {"agree": 2, "disagree": 0}, "on_each_pair's_order": {"agree": 0, "disagree": 1}, "mean_difference": 0.11, "mean_absolute_difference_as_percent_of_the_mean_size": 14.2, "mean_absolute_difference_in_changes_between_members_as_percent_of_their_mean_size": 200.0}, "HSE06-D3(BJ) against r²SCAN+rVV10": {"on_each_member's_sign": {"agree": 2, "disagree": 0}, "on_each_pair's_order": {"agree": 0, "disagree": 1}, "mean_difference": -0.025, "mean_absolute_difference_as_percent_of_the_mean_size": 8.4, "mean_absolute_difference_in_changes_between_members_as_percent_of_their_mean_size": 185.7}}}, {"quantity": "the fastest reaction's effective free-energy barrier G at 250 °C and 10 Pa, in eV, such that its rate for a site is (kT/h) exp(−G/kT)", "methods_and_checks": ["Each member is the first loss from one small, full layer, of a molecule from its better-held half (or of the nearest pairs, for a disulfide). A molecule's going back as it came is left out of the losses by heat. Which sorts were searched depends on what lies near those molecules, such as a proton of the face's, so a difference between members may be their packings' doing. A lower path, or another reaction altogether, may exist. Plane-wave PAW DFT on slabs in the DFT code. Learned potentials proposed the structures, r²SCAN+rVV10 converged them, and any other method is a single point on those. Energies have no zero-point terms. The fastest of the searched reactions is taken for each member, by transition-state theory at 250 °C and 10 Pa, so its sort can change along the series. No rate can exceed the gas's collisions with a site. A star marks what is bound to the surface, and an amorphous face is one small patch, whose sites may not be typical. A product can fall back until its by-product leaves, or until a further step uses it up, which is assumed to take a second. An H atom that splits off an arriving molecule on a metal is assumed not to return. This method's transition states missed our check against measurements: r²SCAN+rVV10 put 18 of 19, mostly of small molecules on silicon and metals, lower against the gas than experiments do, and was off by 0.38 eV on average (76% of their mean size, or 3.7 decades in a rate at 250 °C), and rev-vdW-DF2 by 0.30 eV (59%). A second check judged r²SCAN+rVV10's mean errors by pass marks that we fixed beforehand. Its measurements are mostly of small molecules, and its desorptions mostly of weakly bound ones, near 200 K. The 55 free-energy barriers to desorption from metals were 22% off, mostly too high, which passes, but is no better than guessing one value for all (rev-vdW-DF2 was 30% off, mostly too low, and misses). Without Au and Ag r²SCAN+rVV10's error is 32%, which would miss. The 31 on bare oxides and graphite were 18% off, which passes (rev-vdW-DF2 was 29% off, and misses). The 20 prefactors of desorption were 1.5 decades off, mostly too high, which only just passes, but is no better than guessing one value for all. The 16 free-energy barriers to a first reaction on metals were 26% off, mostly too low, which misses (rev-vdW-DF2 was 26% off, mostly too low, and misses). The 14 free-energy barriers to a layer's decomposition on metals were 51% off, mostly too high, which misses, and is no better than guessing one value for all (rev-vdW-DF2 was 50% off, and misses). The worst was four times too high, in a perfect layer that left its fragments no free site, and 3 more layers gave no value. The 10 chances that a precursor reacts at a collision were 4.2 decades off, too high in 8, which misses, and is no better than guessing one value for all (rev-vdW-DF2 was 4.0 decades off, too high in 8, and misses). About half of those references are our estimates from the dose that saturates a face, whereas the calculation is for its best site. The 12 chances that H₂ or CH₄ reacts at a collision with a metal were 1.6 decades off, too high in 12, which passes (rev-vdW-DF2 was 1.0 decades off, too high in 10, and passes). The 43 full layers' densities were 27% off, which misses. On metals the outcome was right for 42 of 43 molecules that react on heating, and 18 of 27 that leave whole, which misses. Another 5 of its slowest cases hadn't ended. No rate was checked for a precursor of Mo, Ru or Hf, on a native oxide, or for any precursor on a layer. These are calculated steps on ideal slabs, and no forecast of whether or where a film grows, even where the methods agree. A rule that we built on such steps called 22 of 50 published cases of selective deposition rightly (44%), where always saying “no selectivity” gets 25."], "members": [{"member": "H₂ [hydrogen]", "note": "C₂H₃O₂* + H₂ → AcOH + H*. Another proposed path, which might be lower, came to nothing in DFT. In r²SCAN+rVV10 that rate is 10^-4.7 s⁻¹.", "r²SCAN+rVV10": 1.84, "rev-vdW-DF2": 1.97, "optB88-vdW": 2.01, "HSE06-D3(BJ)": 1.89}, {"member": "H₂O [water]", "note": "C₂H₃O₂* + H₂O → AcOH + OH*. In r²SCAN+rVV10 that rate is 10^-3.4 s⁻¹. ", "r²SCAN+rVV10": 1.7, "rev-vdW-DF2": 1.88, "optB88-vdW": 1.84, "HSE06-D3(BJ)": 1.82}], "agreement": {"margin": 0.05, "all methods": {"on_each_member's_sign": {"agree": 2, "disagree": 0}, "on_each_pair's_order": {"agree": 1, "disagree": 0}}, "rev-vdW-DF2 against r²SCAN+rVV10": {"on_each_member's_sign": {"agree": 2, "disagree": 0}, "on_each_pair's_order": {"agree": 1, "disagree": 0}, "mean_difference": 0.155, "mean_absolute_difference_as_percent_of_the_mean_size": 8.8, "mean_absolute_difference_in_changes_between_members_as_percent_of_their_mean_size": 35.7}, "optB88-vdW against r²SCAN+rVV10": {"on_each_member's_sign": {"agree": 2, "disagree": 0}, "on_each_pair's_order": {"agree": 1, "disagree": 0}, "mean_difference": 0.155, "mean_absolute_difference_as_percent_of_the_mean_size": 8.8, "mean_absolute_difference_in_changes_between_members_as_percent_of_their_mean_size": 21.4}, "HSE06-D3(BJ) against r²SCAN+rVV10": {"on_each_member's_sign": {"agree": 2, "disagree": 0}, "on_each_pair's_order": {"agree": 1, "disagree": 0}, "mean_difference": 0.085, "mean_absolute_difference_as_percent_of_the_mean_size": 4.8, "mean_absolute_difference_in_changes_between_members_as_percent_of_their_mean_size": 50.0}}}]}